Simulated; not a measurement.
{"formula": "Y3Rh4As4", "space_group": "Immm", "property": "orbital make-up of the electronic states", "method": {"name": "r²SCAN, with Löwdin's projections of the states", "program": "our DFT code", "known_error": "In our tests on 61 crystals, our DFT code and VASP agreed within 0.05 eV on a centre and 1 point on a share nine times in ten, but another choice of orbitals often changes a share by 10 to 60% of itself, and typically moves a centre by 0.1 eV, or by 0.3 for an early metal's d and 0.7 for a metal's p."}, "notes": ["Our DFT code projects the states on free atoms' orbitals, made orthogonal by Löwdin's method, and our own script averages over energy, so counts and shares are approximate.", "A shell's centre is the mean energy of the middle 80% of its filled states, over all its element's atoms, and its marks are the means around their 10% and 90% points. Its count includes its share of the bonds, so a formally empty shell has one too.", "Energies are from the Fermi level, and states are counted down to −12 eV, or −17 for Y 4d, As 4s and As 4p. A shell may have gaps between its marks, so its centre is a mean and needn't be a level. Weight in a distant band can pull a mark far out, and the centre too.", "Densities of states are of both spins, and are converged to about 5%, except beside narrow peaks and in dips. Those at the Fermi level are averaged over about 0.1 eV, so beside a steep edge they take in its tail.", "The rest of the states lies in shells that aren't named, such as most elements' outer s, or in no orbital, as between the atoms. Most metals' empty p shells aren't projected on, so their neighbours' counts and shares take in part of that weight.", "The d shell of Y is wide enough to take in part of the neighbours' states, so its weight in the filled states and at the Fermi level can be too high."], "values": {"filled_shells": {"Y 4d": {"electrons_per_atom": 2.2, "centre_eV": null, "lower_mark_eV": null, "upper_mark_eV": -0.6}, "Rh 4d": {"electrons_per_atom": 8.3, "centre_eV": -2.68, "lower_mark_eV": -5.0, "upper_mark_eV": -0.9}, "As 4s": {"electrons_per_atom": 1.5, "centre_eV": -11.97, "lower_mark_eV": -12.6, "upper_mark_eV": -8.5}, "As 4p": {"electrons_per_atom": 3.6, "centre_eV": -4.2, "lower_mark_eV": -6.0, "upper_mark_eV": -1.2}}, "states_at_the_fermi_level_per_eV_per_atom": 0.38, "mean_states_per_eV_per_atom_in_ranges_from_the_fermi_level": {"−1.5 to 0 eV": 0.69, "−0.3 to 0 eV": 0.39, "0 to 0.3 eV": 0.37, "0 to 1.5 eV": 0.41}, "shares_at_the_fermi_level_percent": {"Rh 4d": 48, "Y 4d": 24, "As 4p": 23, "As 4s": 1, "the rest": 5}, "states_at_the_fermi_level_per_eV_per_atom_of_its_element": {"Y 4d": 0.33, "Rh 4d": 0.5, "As 4s": 0.006, "As 4p": 0.24}}, "structure": {"cell": {"a": 4.068, "b": 7.096, "c": 13.618}, "sites": [["Y", "2a", 0, 0, 0], ["Y", "4j", 0.5, 0, 0.3752], ["Rh", "8l", 0, 0.2972, 0.3219], ["As", "4h", 0, 0.2079, 0.5], ["As", "4i", 0, 0, 0.2175]], "relaxed_in": "r²SCAN", "starting_structure": "a calculated one from the Alexandria database"}, "ground_state": {"method": "r²SCAN", "program": "our DFT code", "energy_above_hull_meV_per_atom": 47, "magnetic_order": "none"}, "notes_on_the_results": {"notes": ["Part of Y 4d lies far down, among the s bands, which pull its lower mark down to −9.0 eV, and can pull its centre too, which comes out at −3.04 eV, so neither is given as a value.", "Within 1.5 eV of the Fermi level the density of states, per eV and atom and averaged over about 0.1 eV, is highest (1.05) at −1.35 eV. Within 1.5 eV of the Fermi level it is lowest (0.24) at the upper end of that range."]}, "run_times": {"this_property": ["Our DFT code, r²SCAN single point with density of states (11 atoms, 9×9×9 k-mesh, 17×17×17 k-mesh for the density of states): 69 s on 16 vCPUs (AMD EPYC)."]}}